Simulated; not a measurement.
{"series": "(CH3)3CN* → CH3C(CH2)(CH3)N* + H* on Mo(110)", "what_changes": "the layer that covers the face", "about": "These values are gathered from the members' own records, and the series may have further members that aren't given here. A pair of members is compared in the methods that have both. The methods disagree on it if two put it in opposite orders, each by more than any stated margin, and it's otherwise too close to tell if one is within that margin. Signs are counted likewise. A percentage is null where the mean size is within the margin. Agreement between methods doesn't show that they're right.", "quantities": [{"quantity": "the top above the reactants, in eV", "methods_and_checks": ["Plane-wave PAW DFT. rev-vdW-DF2 made the structures and vibrations, from starts that learned potentials proposed, and r²SCAN+rVV10, optB88-vdW and RPBE are single points on those structures. optB88-vdW is close kin to rev-vdW-DF2, so their agreement shows little. RPBE has no dispersion, so it binds large fragments too weakly, to the slab and to each other. A star marks what is adsorbed. Energies are electronic, with no zero-point energy unless they say so. PET-MAD ran with D3 dispersion. A covered cell keeps its whole layer, and no barrier to getting through that is counted. Against 15 barriers of small molecules on Ru, Rh, Ir and NiAl, derived from measurements (three are those of functionals that match molecular beams, one of them RPBE), the mean absolute error was 0.41 eV (46% of the mean size) in rev-vdW-DF2, 0.50 (55%) in r²SCAN+rVV10, 0.35 (39%) in optB88-vdW and 0.16 (18%) in RPBE. On average rev-vdW-DF2 put the 7 from the gas 0.56 eV (77%) too low, the 5 splittings on the surface 0.29 eV (31%) too low and the 3 recombinations 0.28 eV (22%) too high. In rev-vdW-DF2, 29 differences between them of over 0.2 eV (0.87 on average) were 58% off, and 86% had the right sign. So rev-vdW-DF2 missed our pass mark (0.2 eV and 25%, with differences under 50% off and 85% right in sign). RPBE met it. Trends between faces are barely tested. No measured case had a halogen, a precursor or a large ligand, or was on Mo or a silicide. That check is of clean faces. Among spectators only two values were checked, water's binding among O on Ru and CO's barrier to burning among O on Rh (with 0.44 of a layer, against the measured 0.5), and the mean absolute error was 0.18 eV (20% of the mean size) in rev-vdW-DF2, 0.33 (37%) in r²SCAN+rVV10, 0.18 (21%) in optB88-vdW and 0.27 (30%) in RPBE. These are too few for a pass."], "members": [{"member": "none", "rev-vdW-DF2": 0.86, "r²SCAN+rVV10": 0.9, "optB88-vdW": 0.95, "RPBE": 1.01}, {"member": "Cl*, 8 in the cell, or 7.1 a nm²", "note": "Its own record lists doubts. ", "rev-vdW-DF2": 0.99, "r²SCAN+rVV10": 1.04, "optB88-vdW": 1.1, "RPBE": 1.11}], "agreement": {"margin": 0.05, "all methods but RPBE": {"on_each_member's_sign": {"agree": 2, "disagree": 0}, "on_each_pair's_order": {"agree": 1, "disagree": 0}}, "all methods": {"on_each_member's_sign": {"agree": 2, "disagree": 0}, "on_each_pair's_order": {"agree": 1, "disagree": 0}}, "r²SCAN+rVV10 against rev-vdW-DF2": {"on_each_member's_sign": {"agree": 2, "disagree": 0}, "on_each_pair's_order": {"agree": 1, "disagree": 0}, "mean_difference": 0.045, "mean_absolute_difference_as_percent_of_the_mean_size": 4.9, "mean_absolute_difference_in_changes_between_members_as_percent_of_their_mean_size": 7.7}, "optB88-vdW against rev-vdW-DF2": {"on_each_member's_sign": {"agree": 2, "disagree": 0}, "on_each_pair's_order": {"agree": 1, "disagree": 0}, "mean_difference": 0.1, "mean_absolute_difference_as_percent_of_the_mean_size": 10.8, "mean_absolute_difference_in_changes_between_members_as_percent_of_their_mean_size": 15.4}, "RPBE against rev-vdW-DF2": {"on_each_member's_sign": {"agree": 2, "disagree": 0}, "on_each_pair's_order": {"agree": 1, "disagree": 0}, "mean_difference": 0.135, "mean_absolute_difference_as_percent_of_the_mean_size": 14.6, "mean_absolute_difference_in_changes_between_members_as_percent_of_their_mean_size": 23.1}}}]}